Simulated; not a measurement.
{"formula": "HfS3", "space_group": "P2_1/m", "property": "core-level binding energy in X-ray photoemission", "of": {"line": "S 2p3/2"}, "method": {"name": "HSE06 without the valence electrons' spin–orbit coupling, with a core electron taken out of one atom in a supercell of 32 atoms, and the valence electrons relaxed (ΔSCF)", "program": "dft", "known_error": "In our tests without moments, this calculation in HSE06 missed 25 measured lines of B to Ti by 0.45 eV on average, mostly on the low side."}, "notes": ["The hole leaves the supercell charged. The DFT code adds 0.35 eV for its periodic images, with the electrons' permittivity of 5.2 to 7.8 that it gives in r²SCAN.", "Counted from the valence band's top, an energy tells as much of that top as of the atom's charge, and a spectrum that is counted from the Fermi level would lie higher.", "The sites of S are numbered as the structure lists them, and a value without a site is the mean over its atoms.", "The energies are the calculation's own, with no measured line to set their scale. In the supercell, the DFT code's search for a lower state of the electrons was off. Satellites, vibrations and surfaces are left out.", "The remaining notes are on the crystal's structure and ground state.", "The gap in r²SCAN+rVV10 is typically 20 to 30% too narrow, by our tests."], "structure": {"cell": {"a": 5.104, "b": 3.596, "c": 8.987, "beta": 97.43}, "sites": [["Hf", "2e", 0.215, 0.25, 0.3453], ["S", "2e", 0.0301, 0.25, 0.8276], ["S", "2e", 0.6232, 0.25, 0.8301], ["S", "2e", 0.7377, 0.25, 0.4467]], "relaxed_in": "r²SCAN+rVV10", "starting_structure": "a calculated one from the Materials Project"}, "values": {"binding_energy_from_the_valence_band_top_eV": 160.77, "binding_energy_from_the_valence_band_top_by_site_eV": {"S1": 161.13, "S2": 161.11, "S3": 160.09}, "counted_from": "the valence band's top"}, "ground_state": {"method": "r²SCAN+rVV10", "program": "dft", "energy_above_hull_meV_per_atom": 0, "magnetic_order": "none"}, "notes_on_the_results": {"notes": ["The same calculation in plain r²SCAN gives a mean of 163.11 eV. Part of that difference is the core's own, and alike in all of the element's crystals."]}, "run_times": {"this_property": ["HSE06 single point (8 atoms, 48 k-points): 16 s on 16 vCPUs (AMD EPYC).", "r²SCAN DFPT permittivity and Born charges with their ground state (8 atoms, 120 k-points, 120-point k-mesh for the density and further k-points of its own for the field's response): 24 s on 16 vCPUs (AMD EPYC).", "pydefect, image-charge correction: 2 s on 4 vCPUs (AMD EPYC).", "HSE06 ΔSCF core-level binding energy from a ground state and a spin-polarised core-hole run, 3 runs (32 atoms, 12 k-points): 11 to 18 min each on 16 vCPUs (AMD EPYC), summing to 47 min.", "r²SCAN+rVV10 single point (8 atoms, 48 k-points): 9 s on 4 vCPUs (AMD EPYC).", "r²SCAN single point (8 atoms, 48 k-points): 7 s on 4 vCPUs (AMD EPYC).", "r²SCAN ΔSCF core-level binding energy from a ground state and a spin-polarised core-hole run, 3 runs (32 atoms, 12 k-points): 29 to 42 s each on 16 vCPUs (AMD EPYC), summing to 1.9 min.", "Together these used 13 vCPU-hours."]}}